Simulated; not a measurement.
{"formula": "La2Hf2O7", "space_group": "Fd-3m", "property": "surface energy and band edges", "of": {"face": "(2 1 0)", "terminations": ["half a plane of La2Hf2, with O at 0.17 Å beneath it as cut", "half a plane of La2Hf2, with O at 0.17 Å beneath it as cut"]}, "method": {"name": "r²SCAN on a slab", "program": "dft"}, "notes": ["The cut leaves half of one plane on each side, and a face that ends in a whole plane can have very different values.", "The cut breaks 12.3 La–O (2.33 to 2.64 Å) and 9.2 Hf–O (2.09 Å) bonds per nm², for the two new faces together.", "The slab's two sides end in the same planes, but their atoms may lie differently, so its energy and stress are their means, and any pair of numbers has one for each.", "The slab is bare and stoichiometric. A learned potential (PET-OMat) chose its cut.", "The values leave out spin–orbit coupling.", "The remaining notes are on the crystal's structure and ground state.", "The gap in r²SCAN is typically 20 to 30% too narrow, by our tests."], "caution": "Some of these results are doubtful; see the notes after them.", "structure": {"origin_choice": 2, "cell": {"a": 10.773}, "sites": [["La", "16c", 0, 0, 0], ["Hf", "16d", 0.5, 0.5, 0.5], ["O", "8a", 0.125, 0.125, 0.125], ["O", "48f", 0.42, 0.125, 0.125]], "relaxed_in": "r²SCAN", "starting_structure": "a calculated one from the Materials Project", "slab": {"atoms": 176, "thickness_A": 19.3, "surface_cell": {"a": 10.77, "b": 13.19, "gamma": 114.1}}}, "values": {"mean_surface_energy_J_per_m2": null, "ionisation_energy_eV": null, "electron_affinity_eV": null}, "ground_state": {"method": "r²SCAN", "program": "dft", "energy_above_hull_meV_per_atom": 0, "magnetic_order": "none"}, "notes_on_the_results": {"notes": ["As cut, the slab has an electric field inside, from a polar cut or from charge that passes between its sides, and it wasn't relaxed. Another termination of this face needn't have one. Such a field tilts a slab's levels, and makes its energy depend on its thickness. So its figures are unreliable, and none is given as a value.", "The remaining notes are on the crystal's structure and ground state.", "Learned potentials relaxed some other structures of this formula and put them higher, and DFT didn't calculate them, so one may still be lower."], "on_the_method": {"known_error": "None applies, since it gives no value."}}, "run_times": {"this_property": ["The learned potential PET-OMat, first guess at the structure, which DFT may not use (22 atoms): 12 s on 4 vCPUs (Intel Xeon).", "The learned potential PET-OMat, screening and relaxations of candidate slabs, 6 runs: from 70 s (at most 128 atoms, 1 face) to 8.8 min (at most 200 atoms, 1 face) on 16 vCPUs, summing to 27 min.", "r²SCAN single point, 19 runs: from 14 s (22 atoms, 66 k-points) to 18 min (176 atoms, 24 k-points, cell with vacuum) on 16 vCPUs, summing to 65 min.", "r²SCAN single point, 4 runs (22 atoms): from 12 s (40 k-points) to 42 s (90 k-points) on 4 vCPUs (AMD EPYC), summing to 85 s.", "r²SCAN single point, 4 runs (176 atoms, cell with vacuum): from 12 min to 15 min (both of those: 30 k-points) on 32 vCPUs, summing to 53 min.", "r²SCAN relaxation in a fixed cell, 2 runs (6 k-points, cell with vacuum): 64 s (66 atoms, 6 steps) and 1.9 min (110 atoms, 7 steps) on 16 vCPUs (AMD EPYC).", "r²SCAN single point with band energies (110 atoms, 6 k-points, bands at 14 k-points, cell with vacuum): 3.2 min on 16 vCPUs (AMD EPYC).", "r²SCAN single point with band energies, 2 runs (22 atoms, bands at 1 k-point): 8 s (3×3×3 k-mesh) and 9 s (16 k-points) on 4 vCPUs (AMD EPYC).", "HSE06 single point with band energies (22 atoms, 16 k-points, bands at 1 k-point): 19 s on 16 vCPUs (Intel Xeon).", "HSE06 single point (66 atoms, 4 k-points, cell with vacuum): 2.4 h on 16 vCPUs (AMD EPYC).", "Together these used 94 vCPU-hours.", "These runs were for 8 cuts of its faces together."]}}